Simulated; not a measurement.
{"step": "MoCl5* → MoCl4* + Cl*", "covered_by": "NH*, 6 in the cell, or 5.3 a nm²", "face": "Mo(110)", "about": "Part of a network of reactions for the thermal atomic layer deposition of Mo on itself. The slab was cut from the crystal at rev-vdW-DF2's lattice (a = 3.149 Å), and is 6.7 Å thick, with its lowest 50% of atoms held. In rev-vdW-DF2's tests of this slab with Cl, CO and an adatom, a finer k-mesh than the energies' moved an energy of adsorption by up to 0.03 eV (1.5%), a wider cell (where the site was the same) by 0.02 eV (0.8%), and more held layers by 0.02 eV (0.9%), where the percentages are of those energies' mean size. ", "method": "Plane-wave PAW DFT in our DFT code. rev-vdW-DF2 made the structures and vibrations, from starts that learned potentials proposed, and r²SCAN+rVV10, optB88-vdW and RPBE are single points on those structures. optB88-vdW is close kin to rev-vdW-DF2, so their agreement shows little. RPBE has no dispersion, so it binds large fragments too weakly, to the slab and to each other. A star marks what is adsorbed. Energies are electronic, with no zero-point energy unless they say so. PET-MAD ran with D3 dispersion. The slab is Mo64, with its lowest 32 atoms held, in a cell of 1.12 nm² by 25 Å, with a dipole correction. Its k-mesh is 2×2 shifted for structures and 3×3 for energies, which are extrapolated from a Gaussian smearing of 0.2 eV. Each energy had a search for lower electronic states. rev-vdW-DF2's also tested for a magnet, and the other methods have spin only where it found one. In a bond or a structure the slab's atoms are marked (s) and the layer's (l), and z is from the slab's highest atom under the layer alone. Atoms count as bonded within 1.22 times the sum of their covalent radii plus 0.1 Å, and hollows of different stacking aren't told apart. Wavenumbers are with the slab held still, so by the reduced mass the stretch of a bond to one of its atoms is too low, by up to about half where that atom is much the lighter. The layer is held still too, so the stretch of a heavy atom's bond to one of its light atoms can be several times too low. The layer's copies are spectators, and whatever the equation names is added to them. Every structure has that same count, which stay whole on the slab but are arranged anew, and its energy is taken against the layer alone, as its own search arranged it, which needn't be the lowest way. What is added can squeeze the spectators into the rest of a small cell, which can cost more than on a wide face at this coverage. Only a metal atom that is added, bare or in a complex, may bond to spectators, and not if one of its ligands is their like. Any other bond to one counts as another species, and so as another step. Whether such a layer would form, or last at a process's temperature, isn't tested here. Each reactant and product is at its lowest found, in a cell of its own with the whole layer. But MoCl5* was sought by landing the free molecule, so a lower form may lie behind a barrier. A path may pass through such a form, and the values still count from the given one.", "the_layer_alone_in_rev-vdW-DF2": {"copies_by_their_bonds": {"N to 3 Mo": 4, "N to 4 Mo": 2}}, "search": "The learned potential PET-MAD began 18 scans and 40 guesses with the bonds half made, tried tops in 32 further arrangements of the spectators, and refined the lowest. DFT tried 3 of its lowest paths, and a lower one may exist. Moves between sites, of the spectators too, are taken to be faster than the step.", "known_errors": ["Against 15 barriers of small molecules on Ru, Rh, Ir and NiAl, derived from measurements (three are those of functionals that match molecular beams, one of them RPBE), the mean absolute error was 0.41 eV (46% of the mean size) in rev-vdW-DF2, 0.50 (55%) in r²SCAN+rVV10, 0.35 (39%) in optB88-vdW and 0.16 (18%) in RPBE. On average rev-vdW-DF2 put the 7 from the gas 0.56 eV (77%) too low, the 5 splittings on the surface 0.29 eV (31%) too low and the 3 recombinations 0.28 eV (22%) too high. In rev-vdW-DF2, 29 differences between them of over 0.2 eV (0.87 on average) were 58% off, and 86% had the right sign. So rev-vdW-DF2 missed our pass mark (0.2 eV and 25%, with differences under 50% off and 85% right in sign). RPBE met it. Trends between faces are barely tested. No measured case had a halogen, a precursor or a large ligand, or was on Mo or a silicide.", "In all 26 whole reactions that were checked against tabulated enthalpies (of metal halides, carbonyls and RuO₄), all four methods put the way from the gaseous precursor to the film too far uphill, by a mean 1.6 to 1.9 eV a molecule (47% to 57% of the mean size). Their spread doesn't show this error, and how it's shared among the steps is unknown.", "That check is of clean faces. Among spectators only two values were checked, water's binding among O on Ru and CO's barrier to burning among O on Rh (with 0.44 of a layer, against the measured 0.5), and the mean absolute error was 0.18 eV (20% of the mean size) in rev-vdW-DF2, 0.33 (37%) in r²SCAN+rVV10, 0.18 (21%) in optB88-vdW and 0.27 (30%) in RPBE. These are too few for a pass.", "A lower arrangement may exist. A fragment that is no step's reactant has seldom had such a start.", "Of 161 random states and tops on covered faces, a search twice as long from another seed found one lower by over 0.1 eV for 29 (18%), by 1.12 eV at most, and only a higher one for 25. It found one for 1 of the 2 that had none.", "In 14 random cases with no spin in the narrower cells, VASP's r²SCAN+rVV10 gave the saddles' heights over their two ends within 0.008 eV of this program's on average (1.0% of their mean size), and 0.04 eV at worst."], "outcome": "The top is a saddle that was converged on DFT's forces, with a negative curvature along its mode. DFT relaxations from its two sides gave the structures before and after it. Those could stop at 0.05 eV/Å, so either may be a shelf and no true minimum.", "top_above_the_reactants_eV": {"covered": {"rev-vdW-DF2": 0.09, "r²SCAN+rVV10": 0.07, "optB88-vdW": 0.11, "RPBE": 0.11, "range": "0.04 eV, of values near zero (0.04 eV without RPBE)"}}, "top_above_the_free_molecule_eV": {"covered": {"rev-vdW-DF2": -5.91, "r²SCAN+rVV10": -6.32, "optB88-vdW": -5.76, "RPBE": -3.55, "range": "2.77 eV, 51% of their mean size (0.56 eV without RPBE)", "signs": "agree"}}, "rates": {"about": "By transition-state theory, at kT/h over the highest in free energy of the top and the two sides, with no tunnelling, diffusion or count of equivalent paths. Where two fragments meet, a constant is per site, and is to be multiplied by both coverages. The adsorbate's atoms vibrate harmonically on a rigid slab, with imaginary modes and those under 50 cm⁻¹ raised to that, which understates the entropy of what is loosely bound. They leave out the layer's own vibrations and the entropy of its arrangements. The products apart have no energy here, so no rise to them is counted.", "°C": [200, 300, 400], "forward": {"rev-vdW-DF2_zero_point_change_to_the_top_eV": -0.01, "rev-vdW-DF2_prefactor_over_the_top_at_300_°C_per_s": "3.3e+12", "log10_rate_constant_per_s": {"rev-vdW-DF2": [11.6, 11.8, 11.9], "r²SCAN+rVV10": [11.8, 11.9, 12.0], "optB88-vdW": [11.4, 11.6, 11.8], "RPBE": [11.4, 11.6, 11.8], "range": [0.4, 0.3, 0.2], "range_without_RPBE": [0.4, 0.3, 0.2]}}, "from_the_gas": {"about": "Of an ideal gas that is trapped at every collision, and then either leaves or takes this step, on 15 sites a nm². It assumes a free way to where the path begins, which may be a ready hole in the layer, so the real chance may be orders of magnitude lower.", "collisions_per_site_and_s_at_10_Pa": [4900.0, 4400.0, 4100.0], "log10_chance_per_collision_if_the_way_in_is_free": {"rev-vdW-DF2": [0.0, 0.0, 0.0], "r²SCAN+rVV10": [0.0, 0.0, 0.0], "optB88-vdW": [0.0, 0.0, 0.0], "RPBE": [0.0, 0.0, 0.0], "range": [0.0, 0.0, 0.0], "range_without_RPBE": [0.0, 0.0, 0.0]}}}, "in_rev-vdW-DF2": {"apart": {"MoCl5*": "Mo to 4 Mo; Cl to 3 Mo; Cl to 2 Mo (×2); Cl to 1 Mo"}, "along_the_path": {"before": {"eV_against_the_top_on_the_structures_mesh": -0.03, "parting_Mo1–Cl2_Å": 2.91, "bonded": "Mo to 4 Mo; Cl to 3 Mo; Cl to 2 Mo (×2); Cl to 1 Mo"}, "top": {"eV_against_the_top_on_the_structures_mesh": 0.0, "parting_Mo1–Cl2_Å": 3.14, "bonded": "Mo to 4 Mo; Cl to 3 Mo (×2); Cl to 2 Mo; Cl to 1 Mo"}, "after": {"eV_against_the_top_on_the_structures_mesh": -0.34, "parting_Mo1–Cl2_Å": 3.86, "bonded": "Mo to 4 Mo; Cl to 3 Mo (×2); Cl to 2 Mo; Cl to 1 Mo"}}, "at_the_top": {"bonds_to_the_slab_Å": {"Mo1–Mo(s)": [2.65, 2.71, 2.73, 3.14], "Cl2–Mo(s)": [2.52, 2.61, 2.63], "Cl3–Mo(s)": [2.52, 2.57, 2.83], "Cl4–Mo(s)": [2.5, 2.71], "Cl5–Mo(s)": [2.48]}, "own_bonds_Å": {"Mo1–Cl3": 2.81, "Mo1–Cl4": 2.56, "Mo1–Cl5": 2.44, "Mo1–Cl6": 2.37}, "bader_charge_e": -1.95, "bader_charges_e": {"Mo1": 0.92, "Cl2": -0.58, "Cl3": -0.58, "Cl4": -0.57, "Cl5": -0.56, "Cl6": -0.57}, "work_function_eV": {"the_layer_alone": 3.47, "with_it": 4.67}, "wavenumbers_cm-1": "59i 45 61 70 85 108 118 131 138 147 149 172 210 228 232 243 263 330", "to_the_nearest_spectators_Å": ["Cl3–N(l) 3.26", "Cl5–N(l) 3.28", "Cl2–N(l) 3.38"], "structure_Å": "Mo1 0.00 0.00 1.98; Cl2 -2.58 1.80 1.95; Cl3 1.19 2.55 1.97; Cl4 -1.85 -1.76 2.10; Cl5 1.88 -1.48 2.47; Cl6 -0.35 0.47 4.27; Mo(s) 1.96 -1.44 0.00; Mo(s) 1.24 1.10 -0.09; Mo(s) -0.68 -1.61 -0.10; Mo(s) -1.44 0.96 -0.13; Mo(s) -4.10 1.12 -0.09; Mo(s) -2.49 3.43 -0.09; Mo(s) 0.19 3.70 -0.10; Mo(s) 2.97 3.64 0.05; Mo(s) -3.44 -1.49 -0.07; N(l) 4.36 2.66 1.24; N(l) 4.42 -3.19 1.29; N(l) -1.61 4.91 1.08"}}, "notes": ["The clean face's top is no saddle.", "Past the top further bonds part, to give MoCl3* + 2 Cl*, so the path doesn't end at the equation's products.", "Where a top lies below the reactants or the products, the barrier is only the rise to the higher of those."], "doubts": ["The barrier to getting through the layer from the gas has no estimate here, and may be what limits this step.", "Some of these results are doubtful; see the notes after them."], "notes_on_the_results": {"doubts": ["In rev-vdW-DF2 1 of 5 starts of MoCl5* didn't stay as they were. The lowest of those became MoCl4* + Cl*, 0.27 eV above the given state, which may be short-lived.", "On PET-MAD 8 of 56 starts of MoCl5* broke up, so it may split where it reaches the slab, as most of those starts put it in a ready hole in the layer. Its state is only the lowest that stayed whole.", "In rev-vdW-DF2 2 of 4 starts of MoCl5* on the clean face didn't stay as they were. The lowest of those became MoCl* + 4 Cl*, 1.61 eV below the given state, which may be short-lived.", "On PET-MAD 62 of 64 starts of MoCl5* on the clean face broke up, so it may split as it lands. Its state is only the lowest that stayed whole."]}, "run_times": ["a search for a fragment's layers with the learned potential PET-MAD (100 atoms): 1,037 s on 16 vCPUs (AMD EPYC).", "anneals by molecular dynamics, and relaxations with a learned potential, and not DFT (76 atoms): 99 s on one shared H100.", "relaxations with a learned potential, and not DFT (76 atoms): 1 s on one shared H100.", "rev-vdW-DF2 relaxation of a slab in our DFT code, 5 runs (76 atoms): 44 to 84 s each on 16 vCPUs (AMD EPYC).", "rev-vdW-DF2 single point on a slab in our DFT code, with a search for lower electronic states, 4 runs (76 to 82 atoms): 35 to 304 s each on 16 vCPUs (AMD EPYC).", "a search for a fragment's poses with the learned potential PET-MAD (70 atoms): 334 s on 16 vCPUs (AMD EPYC).", "a search for a step's saddles with the learned potential PET-MAD, 2 runs (70 to 82 atoms): 605 to 656 s each on 16 vCPUs (AMD EPYC).", "a search for a fragment's poses among spectators with the learned potential PET-MAD (82 atoms): 418 s on 16 vCPUs (AMD EPYC).", "rev-vdW-DF2 search for a saddle and its ends in our DFT code, with the learned potential PET-MAD choosing the steps (82 atoms): 821 s on 16 vCPUs (AMD EPYC).", "r²SCAN+rVV10 single point on a slab in our DFT code, with a search for lower electronic states, 2 runs (76 to 82 atoms): 131 to 191 s each on 16 vCPUs (AMD EPYC).", "optB88-vdW single point on a slab in our DFT code, with a search for lower electronic states, 2 runs (76 to 82 atoms): 53 to 54 s each on 16 vCPUs (AMD EPYC).", "RPBE single point on a slab in our DFT code, with a search for lower electronic states, 2 runs (76 to 82 atoms): 33 to 39 s each on 16 vCPUs (AMD EPYC).", "rev-vdW-DF2 force constants of an adsorbate by finite differences in our DFT code (82 atoms): 403 s on 16 vCPUs (AMD EPYC)."]}